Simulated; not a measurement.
{"material": "amorphous SiO₂/largely crystalline HfO₂ with an oxide layer of 50% P and 50% V, at 10.9×10¹⁴ cations/cm²", "family": "thinner and thicker dipole layers between amorphous silica and largely crystalline hafnia", "design": {"dopant": "P", "codopant": "V", "share": 50, "cations": 12}, "added_cations_1e14_per_cm2": {"P": 5.44, "V": 5.44}, "method": "Learned potentials made this structure. NEP89 quenched the two films, and PET-MAD relaxed them, and then, with every mass set to 25 u, melted the middle of the stack at 5000 K, held it at 3200 K for 4.5 ps, cooled it to 1400 K in 9 ps and then to 100 K, and relaxed it. r²SCAN at 500 eV (PAW, Γ point, dipole correction) then relaxed it for up to 12 steps, towards 0.12 eV/Å. Atoms tagged 0 stayed where the potentials put them, and those tagged 2 moved as one body. The undoped stacks' and crystalline oxides' values were calculated beforehand in the DFT code, with the same PAW files. A threshold shift is the vacuum step of a blank, which is the same stack with a layer of HfO₂, less this stack's. In trials with P alone, at eight cations a cell, no chain of bonds joined the silica to the hafnia in 3 of 16 cells. The shift of such a cell is that of two separate faces with the oxide between them, and not of a bonded gate stack. The blank's layer has as many cations as this one. What HSE06 adds to the blank is taken from a blank with eight. No cell was tested for whether bonds still join the silica to the hafnia.", "check_against_measurements": "At this dose the method failed its check. With La, Al and Y, mean shifts from the blank were 0.37 V off, where predicting no shift gives 0.29, though the three came out in the measured order. From the stack with no layer, which wasn't the check's zero, they were 0.20 V off. The measured values were interpolated or scaled from other doses, and the other elements and quantities are unchecked at this one. No measured shift was compared for P. No measured shift was compared for V.", "limits": "There is no silicon channel, gate metal or fixed charge, and the layer was put at the interface by hand. The potentials have no explicit long-range electrostatics. PET-MAD's energies favour large dipoles more than r²SCAN's do, so it probably exaggerates differences between layers. The slab's free faces can set its gap. The melt's height is fixed by an assumed volume for each oxide, which the added thickness mostly repeats.", "note": "This is one small glass. Its step scatters from glass to glass by 0.6 to 1.2 V, depending on the layer, so only the mean of many is a prediction. A state's shares are as the DFT code divides it among the atoms, and another division would give other shares.", "zero_of_the_shifts": "The blank only adds HfO₂ to HfO₂, which should shift nothing, yet its vacuum step lies 0.41 ± 0.05 V from that of the stack with no layer, for an unknown cause. So the zero of these shifts is unsure by about that much, and those from the blank were mostly more negative than the measured ones.", "r2SCAN": {"vacuum_step_hafnia_less_silica_eV": -0.189, "slab_gap_eV": 1.216, "highest_filled_state_shares": {"O": 0.92, "Si": 0.0, "Hf": 0.07, "P": 0.0, "V": 0.01}, "lowest_empty_state_shares": {"O": 0.23, "Si": 0.02, "Hf": 0.0, "P": 0.0, "V": 0.75}, "threshold_shift_V": -1.097, "largest_force_left_eV_per_angstrom": 0.109, "dopants": {"P": {"effective_coordination_number": 3.89, "oxygen_bond_angstrom": 1.537, "share_of_its_oxygens_on_Si": 0.17, "share_of_its_oxygens_on_Hf": 0.48}, "V": {"effective_coordination_number": 3.82, "oxygen_bond_angstrom": 1.723, "share_of_its_oxygens_on_Si": 0.26, "share_of_its_oxygens_on_Hf": 0.22}}, "Si_O_Si_bridges": 43, "oxygens_on_one_Si": 10, "O_O_bonds": 0}, "structure_from_the_learned_potentials": {"cell_angstrom": [10.5, 10.5, 32.0], "elements": "O O Si Si Si Si O Si O O O Si O O O O O O O O Si Si Si Si O O O O O O O Si O O O O O O Si O Si O O O Si Si Si Si O O Si Si Si O O O Si O O O O O O Si Si Si O O O O O O Hf O O O Hf O Hf O O Hf Hf O Hf O O O O Hf O Hf Hf O O O O O O O O O O O O O O O O Hf O O Hf Hf O Hf O O O O Hf Hf Hf O Hf Hf Hf Hf O O O O O O Hf O O O O Hf Hf O O Hf O P O O P O O V O O O O O P P V O O O O O P P O O O O O O O V O V O O O O V V O O O", "tags": "010000111110011101010010010000100010011011011011111011111011000100110000112111222221222122211122112221212111111212222112121212211211222112112121111111111111111111111111111111111111111111", "positions_angstrom": [[1.488, 1.186, 6.903], [3.748, 1.59, 9.616], [5.208, 3.607, 6.247], [2.001, 6.512, 8.468], [0.108, 1.765, 7.597], [2.524, 10.424, 6.677], [0.481, 3.729, 11.073], [8.801, 0.237, 11.534], [2.974, 3.666, 10.75], [4.434, 7.936, 19.688], [5.179, 2.691, 14.484], [10.142, 4.735, 7.897], [2.964, 9.984, 8.196], [9.341, 9.436, 10.651], [4.238, 9.724, 10.425], [8.222, 1.627, 14.872], [0.076, 7.246, 5.103], [8.881, 9.378, 15.383], [6.92, 10.474, 6.116], [4.895, 7.983, 12.144], [5.449, 0.636, 6.449], [6.545, 5.991, 6.389], [3.759, 4.928, 11.326], [3.738, 6.014, 6.112], [5.057, 3.62, 7.863], [6.716, 4.024, 9.982], [7.717, 6.801, 5.633], [5.443, 2.107, 5.77], [2.614, 6.814, 5.279], [1.752, 9.341, 5.745], [2.308, 7.237, 9.808], [5.653, 4.68, 8.927], [9.348, 0.839, 7.088], [1.266, 7.563, 7.472], [6.973, 8.084, 10.416], [9.539, 5.99, 7.077], [3.376, 6.123, 7.697], [2.168, 8.458, 11.873], [9.972, 4.944, 10.799], [9.103, 8.836, 6.218], [3.714, 9.068, 11.839], [0.344, 1.79, 9.182], [10.342, 3.314, 7.117], [9.627, 1.595, 11.424], [7.141, 4.49, 11.483], [9.23, 7.217, 6.033], [3.261, 2.126, 11.03], [9.068, 2.532, 15.946], [4.602, 5.386, 10.0], [9.324, 4.716, 9.307], [0.466, 2.155, 10.754], [4.172, 0.146, 9.074], [1.727, 7.011, 11.288], [2.529, 9.579, 18.234], [8.7, 4.744, 11.762], [0.225, 6.37, 11.167], [6.416, 7.519, 11.845], [7.96, 9.428, 8.313], [1.809, 1.485, 11.392], [7.358, 0.219, 10.716], [6.523, 4.466, 5.821], [3.907, 4.44, 5.684], [3.986, 0.092, 5.93], [7.854, 9.346, 9.911], [1.427, 7.761, 5.855], [8.323, 10.082, 6.886], [6.468, 5.918, 11.851], [2.716, 5.95, 11.971], [5.176, 6.732, 5.922], [1.083, 5.178, 8.508], [6.45, 5.825, 8.039], [5.37, 0.556, 8.069], [7.565, 8.949, 22.99], [5.446, 5.39, 23.03], [7.482, 4.223, 25.074], [4.258, 6.753, 17.141], [5.574, 1.58, 19.194], [0.244, 0.114, 21.574], [7.482, 8.004, 26.453], [0.487, 6.757, 24.872], [3.982, 4.228, 25.084], [5.733, 5.339, 25.358], [3.98, 8.007, 26.459], [0.409, 8.658, 20.103], [5.732, 0.095, 25.366], [0.482, 4.228, 25.084], [9.232, 1.458, 26.846], [6.918, 8.493, 18.401], [2.231, 1.462, 26.853], [3.982, 2.758, 26.477], [5.732, 1.46, 26.844], [0.772, 6.586, 22.717], [4.14, 0.82, 22.458], [2.794, 2.425, 22.403], [2.232, 9.155, 26.89], [2.232, 3.907, 26.897], [8.421, 3.115, 23.112], [2.347, 0.168, 23.33], [9.228, 3.903, 26.895], [0.485, 9.482, 25.074], [3.974, 1.509, 24.89], [2.178, 7.69, 21.809], [2.23, 6.712, 26.837], [5.363, 2.6, 22.898], [7.48, 1.505, 24.888], [10.043, 1.105, 19.023], [9.391, 4.089, 19.411], [7.397, 5.078, 20.866], [8.632, 9.397, 20.645], [9.205, 4.2, 21.688], [10.318, 1.471, 15.883], [3.97, 6.758, 24.873], [7.258, 1.699, 22.568], [0.484, 8.005, 26.458], [5.734, 9.151, 26.885], [2.232, 0.101, 25.371], [7.482, 9.478, 25.067], [6.06, 6.201, 18.993], [6.335, 3.339, 18.865], [3.98, 9.482, 25.074], [2.539, 8.755, 20.196], [0.482, 2.758, 26.478], [3.912, 4.055, 22.86], [9.233, 6.708, 26.825], [0.938, 1.589, 22.772], [9.232, 5.338, 25.357], [2.232, 5.345, 25.362], [5.816, 6.14, 21.206], [6.544, 7.843, 21.765], [5.735, 3.904, 26.896], [8.63, 0.144, 23.116], [9.493, 5.547, 23.223], [5.73, 6.711, 26.824], [0.484, 1.51, 24.891], [7.482, 2.756, 26.474], [7.406, 0.793, 18.686], [5.952, 10.309, 23.253], [9.231, 9.148, 26.883], [0.328, 3.107, 21.811], [7.576, 4.794, 18.71], [9.234, 0.095, 25.367], [4.779, 9.157, 17.231], [7.48, 6.751, 24.87], [0.322, 5.524, 19.06], [3.532, 10.085, 13.1], [3.296, 4.038, 19.665], [2.392, 5.223, 16.33], [2.157, 8.282, 14.687], [10.086, 9.296, 21.226], [6.76, 7.729, 15.601], [4.461, 1.995, 12.132], [9.511, 0.319, 14.672], [7.774, 5.411, 16.753], [4.228, 0.948, 17.822], [2.234, 5.224, 23.263], [9.477, 9.016, 17.818], [4.514, 4.41, 12.682], [3.05, 5.839, 17.47], [9.128, 5.393, 16.046], [8.012, 7.946, 14.695], [3.942, 4.876, 20.867], [9.094, 6.506, 14.946], [6.648, 3.275, 12.472], [10.256, 5.594, 17.024], [3.846, 4.716, 18.368], [5.199, 3.046, 13.082], [3.604, 10.152, 17.332], [9.846, 8.35, 22.455], [8.533, 2.873, 17.417], [8.752, 10.457, 13.102], [3.377, 10.308, 20.915], [1.792, 4.135, 19.604], [7.438, 8.017, 13.034], [8.951, 6.724, 19.066], [8.58, 8.417, 18.949], [5.787, 0.992, 21.04], [2.322, 9.815, 14.412], [8.244, 2.23, 20.8], [0.698, 10.462, 14.093], [3.019, 10.484, 15.927], [3.824, 2.65, 19.805], [5.327, 7.695, 18.295], [8.686, 1.893, 19.074], [9.322, 4.045, 15.277], [0.136, 5.837, 20.986], [2.115, 6.568, 18.512]]}, "structure_after_r2SCAN": {"cell_angstrom": [10.5, 10.5, 32.0], "elements": "O O Si Si Si Si O Si O O O Si O O O O O O O O Si Si Si Si O O O O O O O Si O O O O O O Si O Si O O O Si Si Si Si O O Si Si Si O O O Si O O O O O O Si Si Si O O O O O O Hf O O O Hf O Hf O O Hf Hf O Hf O O O O Hf O Hf Hf O O O O O O O O O O O O O O O O Hf O O Hf Hf O Hf O O O O Hf Hf Hf O Hf Hf Hf Hf O O O O O O Hf O O O O Hf Hf O O Hf O P O O P O O V O O O O O P P V O O O O O P P O O O O O O O V O V O O O O V V O O O", "tags": "010000111110011101010010010000100010011011011011111011111011000100110000112111222221222122211122112221212111111212222112121212211211222112112121111111111111111111111111111111111111111111", "positions_angstrom": [[1.488, 1.186, 6.903], [3.738, 1.595, 9.599], [5.208, 3.607, 6.247], [2.001, 6.512, 8.468], [0.108, 1.765, 7.597], [2.524, 10.424, 6.677], [0.468, 3.7, 11.062], [8.842, 0.174, 11.556], [2.966, 3.656, 10.762], [4.049, 7.649, 19.854], [5.208, 2.638, 14.466], [10.142, 4.735, 7.897], [2.964, 9.984, 8.196], [9.388, 9.414, 10.613], [4.23, 9.748, 10.446], [8.068, 1.291, 14.96], [0.076, 7.246, 5.103], [8.878, 9.119, 15.393], [6.92, 10.474, 6.116], [4.916, 7.974, 12.12], [5.449, 0.636, 6.449], [6.545, 5.991, 6.389], [3.767, 4.908, 11.337], [3.738, 6.014, 6.112], [5.057, 3.62, 7.863], [6.724, 4.003, 9.958], [7.717, 6.801, 5.633], [5.443, 2.107, 5.77], [2.614, 6.814, 5.279], [1.752, 9.341, 5.745], [2.314, 7.216, 9.814], [5.653, 4.68, 8.927], [9.348, 0.839, 7.088], [1.266, 7.563, 7.472], [7.031, 8.052, 10.452], [9.539, 5.99, 7.077], [3.376, 6.123, 7.697], [2.178, 8.456, 11.86], [9.976, 4.931, 10.805], [9.103, 8.836, 6.218], [3.73, 9.066, 11.863], [0.32, 1.771, 9.185], [10.342, 3.314, 7.117], [9.644, 1.546, 11.46], [7.141, 4.462, 11.466], [9.23, 7.217, 6.033], [3.256, 2.114, 11.024], [8.841, 2.245, 16.047], [4.597, 5.363, 9.998], [9.328, 4.727, 9.307], [0.458, 2.124, 10.76], [4.172, 0.146, 9.074], [1.743, 7.001, 11.299], [2.239, 9.238, 18.328], [8.696, 4.727, 11.755], [0.244, 6.346, 11.184], [6.435, 7.481, 11.869], [7.96, 9.428, 8.313], [1.811, 1.461, 11.381], [7.392, 0.174, 10.748], [6.523, 4.466, 5.821], [3.907, 4.44, 5.684], [3.986, 0.092, 5.93], [7.886, 9.32, 9.915], [1.427, 7.761, 5.855], [8.323, 10.082, 6.886], [6.443, 5.877, 11.817], [2.742, 5.948, 11.978], [5.176, 6.732, 5.922], [1.083, 5.178, 8.508], [6.45, 5.825, 8.039], [5.37, 0.556, 8.069], [7.309, 8.59, 23.182], [5.184, 4.959, 23.224], [7.24, 3.85, 25.267], [4.007, 6.354, 17.36], [5.349, 1.217, 19.383], [0.073, -0.389, 21.682], [7.24, 7.631, 26.646], [0.245, 6.384, 25.064], [3.74, 3.856, 25.276], [5.491, 4.967, 25.55], [3.738, 7.634, 26.651], [-0.02, 8.212, 20.178], [5.49, -0.277, 25.558], [0.24, 3.855, 25.276], [8.99, 1.085, 27.038], [6.623, 8.101, 18.695], [1.989, 1.09, 27.046], [3.74, 2.386, 26.67], [5.49, 1.087, 27.036], [0.512, 6.2, 22.899], [3.866, 0.443, 22.637], [2.475, 2.033, 22.618], [1.99, 8.782, 27.082], [1.99, 3.535, 27.089], [7.846, 2.906, 23.19], [2.108, -0.251, 23.517], [8.986, 3.53, 27.088], [0.243, 9.109, 25.266], [3.732, 1.137, 25.083], [1.832, 7.377, 21.915], [1.989, 6.34, 27.029], [5.046, 2.182, 23.034], [7.239, 1.132, 25.081], [9.792, 0.75, 19.14], [9.101, 3.704, 19.563], [7.162, 4.75, 21.023], [8.302, 9.05, 20.845], [8.913, 3.83, 21.867], [10.184, 1.291, 15.935], [3.728, 6.385, 25.065], [6.976, 1.306, 22.708], [0.242, 7.632, 26.65], [5.492, 8.778, 27.078], [1.99, -0.272, 25.563], [7.24, 9.105, 25.259], [5.717, 5.825, 19.243], [6.117, 2.984, 19.077], [3.738, 9.11, 25.266], [2.158, 8.496, 20.348], [0.24, 2.385, 26.67], [3.628, 3.654, 23.067], [8.991, 6.335, 27.018], [0.658, 1.113, 22.954], [8.99, 4.966, 25.55], [1.99, 4.972, 25.554], [5.56, 5.738, 21.434], [6.271, 7.43, 22.024], [5.493, 3.532, 27.088], [8.431, -0.204, 23.303], [9.266, 5.146, 23.407], [5.488, 6.338, 27.016], [0.242, 1.137, 25.083], [7.24, 2.383, 26.666], [7.153, 0.45, 18.808], [5.705, 9.931, 23.43], [8.989, 8.776, 27.076], [-0.042, 2.644, 22.097], [7.29, 4.482, 18.89], [8.992, -0.278, 25.559], [4.519, 8.755, 17.394], [7.238, 6.379, 25.062], [0.057, 5.127, 19.244], [3.538, 10.02, 13.168], [3.024, 3.645, 19.865], [2.202, 4.814, 16.444], [2.209, 8.061, 14.599], [9.761, 8.869, 21.375], [6.631, 7.636, 15.674], [4.467, 1.969, 12.111], [9.467, 0.104, 14.732], [7.486, 5.124, 16.911], [4.012, 0.552, 18.026], [1.976, 4.867, 23.444], [9.12, 8.607, 17.884], [4.515, 4.371, 12.689], [2.8, 5.417, 17.624], [8.84, 5.085, 16.215], [7.921, 7.726, 14.803], [3.654, 4.498, 21.058], [8.871, 6.226, 15.133], [6.648, 3.241, 12.443], [9.982, 5.211, 17.189], [3.555, 4.29, 18.542], [5.21, 3.008, 13.07], [3.379, 9.783, 17.492], [9.535, 7.934, 22.607], [8.296, 2.507, 17.519], [8.822, 10.304, 13.101], [3.06, 10.004, 21.058], [1.515, 3.726, 19.81], [7.426, 7.873, 13.11], [8.655, 6.347, 19.223], [8.333, 8.05, 19.121], [5.54, 0.582, 21.204], [2.319, 9.617, 14.464], [8.006, 1.796, 20.946], [0.687, 10.238, 14.224], [2.888, 10.17, 16.06], [3.579, 2.266, 20.014], [5.018, 7.338, 18.535], [8.436, 1.552, 19.216], [8.999, 3.769, 15.385], [-0.13, 5.445, 21.157], [1.821, 6.127, 18.629]]}, "run_times": ["melt and quench of 2 cells with the learned potential PET-MAD, 64 runs (186 atoms): 2,482 to 6,458 s each on 4 vCPUs (AMD EPYC, Intel Xeon).", "r²SCAN relaxation, 127 runs (186 atoms): 178 to 1,046 s each on 16 vCPUs (AMD EPYC, Intel Xeon).", "HSE06 single point, 4 runs (186 atoms): 775 to 1,343 s each on 16 vCPUs (AMD EPYC, Intel Xeon)."]}